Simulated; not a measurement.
{"formula": "MgSO4", "space_group": "Pnma", "property": "point defect", "of": {"defect": "Cu on Mg's site"}, "method": {"name": "r²SCAN supercell at one k-point, searched from several starting structures in PBEsol, corrected for its size, and set against HSE06's band edges", "program": "VASP 6.6.1, with our DFT code for the band edges and the permittivity, and pydefect 0.10.1 for the correction", "known_error": "Twenty-four acceptors' levels were 0.26 eV from measured ones on average, and mostly too deep; formation energies were 0.5 eV off for Schottky and Frenkel pairs, nearly all in halides, and a like calculation of neutral oxygen vacancies was 0.8 eV off."}, "notes": ["Charges from +1 to −3 were calculated, in a supercell of 96 atoms whose images lie 10.9 Å apart. There, at one mean-value k-point, away from Γ, VASP relaxed 17 defect structures with PBEsol, and then, with r²SCAN, the best at each charge that the defect held. A relaxation stops, often at its first step in the second functional, once it is predicted to gain under 4 meV more in the first or 8 meV in the second, and that gain is counted. One that runs out of steps may have up to 50 meV left. The size correction (after Kumagai and Oba) uses a static permittivity of 6.6 to 9.5 by axis.", "Each charge's spin was chosen at a k-point that splits degenerate levels, and in PBEsol unless another came close there, so a higher one may be the true one. Only the nearest neighbours are listed, so longer bonds may be left out.", "The remaining notes are on the crystal's structure and ground state.", "The gap in r²SCAN is typically 20 to 30% too narrow, by our tests."], "caution": "Some of these results are doubtful; see the notes after them.", "values": {"stable_charges": null, "transition_levels": null, "formation_energy_with_fermi_level_at_valence_band_top_eV": null, "formation_energy_with_fermi_level_in_mid_gap_eV": null}, "structure": {"cell": {"a": 8.611, "b": 6.66, "c": 4.756}, "sites": [["Mg", "4a", 0, 0, 0], ["S", "4c", 0.1788, 0.25, 0.476], ["O", "4c", 0.1244, 0.25, 0.7728], ["O", "4c", 0.3529, 0.25, 0.4613], ["O", "8d", 0.1249, 0.0674, 0.3367]], "relaxed_in": "r²SCAN", "starting_structure": "a measured one from the Crystallography Open Database"}, "ground_state": {"method": "r²SCAN", "program": "our DFT code", "energy_above_hull_meV_per_atom": 5, "magnetic_order": "none"}, "notes_on_the_results": {"notes": ["The band edges are HSE06's, by our DFT code, 7.8 eV apart. Aligned by the mean electrostatic potential, HSE06's valence-band top lies 0.87 eV below r²SCAN's, and its conduction-band bottom 0.37 eV above r²SCAN's, whose gap is 6.59 eV with the supercell's settings. Unless it is said below, a deep level stays put while those edges move, so its depth changes by that edge's shift.", "The defect's levels aren't settled, since at a charge of +1 a run didn't finish or didn't settle.", "The study goes on without counting those runs of the defect, so none of the numbers below is settled. As the Fermi level rises through the gap, the defect's charge goes from +1 to 0, then −1. (+1/0) lies 0.96 eV above the valence-band top and 6.88 eV below the conduction-band bottom. (0/−1) lies 4.06 eV above the valence-band top and 3.78 eV below the conduction-band bottom. A missing state could only deepen the acceptor level.", "At a charge of −1, it has 5 O at 2.03 to 2.47 Å, where Mg had 6 O at 1.98 to 2.26 Å (of which 1 O is now 2.48 Å away). At a charge of 0, with one unpaired electron and 74% of the atoms' spin on one Cu, it has 6 O at 1.92 to 2.42 Å, where Mg had 6 O at 1.98 to 2.26 Å. At a charge of +1, with two unpaired electrons and 48% of the atoms' spin on one Cu, it has 6 O at 1.93 to 2.22 Å, where Mg had 6 O at 1.98 to 2.26 Å.", "Formation energy, not settled: 0.28 eV with the Fermi level in mid-gap (−0.68 eV at the valence-band top and −3.50 eV at the conduction-band bottom), under the conditions of growth that favour the defect most, with chemical potentials, counted from the elements at 0 K, of 0.00 eV for Cu and −5.20 eV for Mg, in equilibrium with solid CuMg(SO₄)₂ from OQMD. Where the energy is below zero, the defect would form until it had moved the Fermi level.", "At a charge of −1 the defect can capture a hole from the valence-band top, which frees 4.06 eV. Its luminescence isn't settled, since its levels aren't, so these numbers are only for information. The atoms then move, by 2.1 amu^½ Å in mass-weighted distance, and give 1.14 eV to phonons, so the emission peaks at 2.92 eV. Of that relaxation, 0.53 eV is the correction for the cell's size, mostly for the ions' polarisation beyond it. The motion and its forces are only those within the cell. By the forces that set off that motion, the phonons' mean energy is 90 meV, and so the Huang–Rhys factor is 13. That makes the band 0.76 eV wide at half its height in the cold, and 0.78 eV at 300 K. The two states' parabolas cross 1.9 eV up, which is the classical barrier to capture without light. Any error in HSE06's gap passes into these energies.", "At a charge of +1 at least one starting structure didn't settle, or rearranged the whole cell, and is left out. Where Cu has a partly filled d or f shell, its levels are less sure, since r²SCAN misplaces such a shell.", "The remaining notes are on the crystal's structure and ground state.", "The crystal lies 5 meV per atom above another structure of this formula, a measured one (COD 2300128) in space group Cmcm."]}, "run_times": {"this_property": ["Our DFT code, r²SCAN single point (24 atoms, 36 k-points): 7 s on 4 vCPUs (Intel Xeon).", "Our DFT code, HSE06 single point with band energies (24 atoms, 24 k-points, bands at 2 k-points): 49 s on 16 vCPUs (Intel Xeon).", "Our DFT code, r²SCAN single point with band energies (24 atoms, 90 k-points, bands at 4 k-points): 18 s on 4 vCPUs (Intel Xeon).", "Our DFT code, r²SCAN DFPT Γ-point phonons, permittivity and Born charges with their ground state (24 atoms, 36 k-points, further k-points of its own for the field's response): 1.9 min on 4 vCPUs (Intel Xeon 6975P-C).", "pydefect, finite-size charge corrections, 16 runs: 2 to 3 s each on 4 vCPUs (AMD EPYC), summing to 41 s.", "Its runs, timed or not, include those on the perfect crystal, and any on an element, but not those behind its hull of competing phases."]}}